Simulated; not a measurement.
{"step": "Rh(EtCp)(chd)* → Rh(EtCp)* + chd*", "abbreviations": {"EtCp": "ethylcyclopentadienyl, C7H9", "chd": "1,3-cyclohexadiene, C6H8"}, "face": "Rh(111)", "about": "Part of a network of reactions for the thermal atomic layer deposition of Rh on itself. The slab was cut from the crystal at rev-vdW-DF2's lattice (a = 3.811 Å), and is 6.6 Å thick, with its lowest 50% of atoms held. In rev-vdW-DF2's tests of this slab with Cl, CO and an adatom, a finer k-mesh than the energies' moved an energy of adsorption by up to 0.01 eV (0.6%), a wider cell (where the site was the same) by 0.04 eV (2.1%), and more held layers by 0.06 eV (3.0%), where the percentages are of those energies' mean size. The clean slab has no moment in rev-vdW-DF2, but r²SCAN+rVV10 has a magnetic state that is 3 meV an atom lower, which isn't used.", "method": "Plane-wave PAW DFT in our DFT code. rev-vdW-DF2 made the structures and vibrations, from starts that learned potentials proposed, and r²SCAN+rVV10, optB88-vdW and RPBE are single points on those structures. optB88-vdW is close kin to rev-vdW-DF2, so their agreement shows little, and RPBE has no dispersion, so it binds large fragments too weakly. A star marks what is adsorbed. Each fragment is alone in its cell on a clean face, where a film that grows is crowded and rough. Energies are electronic, with no zero-point energy unless they say so. The slab is Rh100, with its lowest 50 atoms held, in a cell of 1.57 nm² by 27.5 Å, with a dipole correction. Its k-mesh is 2×2 shifted for structures and 3×3 for energies, which are extrapolated from a Gaussian smearing of 0.2 eV. Each energy had a search for lower electronic states. rev-vdW-DF2's also tested for a magnet, and the other methods have spin only where it found one. Wavenumbers are with the slab held still, so by the reduced mass the stretch of a bond to one of its atoms is too low, by up to about half where that atom is much the lighter. Reactants and products are each at their lowest found, and apart, from runs that aren't among those timed here. For a metal complex that any cycle doses, a whole silane, H2, O2, O3 and N2O, that is only among the forms in which it lands from the gas. Free molecules and solids were relaxed in rev-vdW-DF2 too, in cells and meshes of their own, and each method has one cutoff for them and the slab. Atoms count as bonded within 1.22 times the sum of their covalent radii plus 0.1 Å, and hollows of different stacking aren't told apart.", "search": "The learned potential PET-MAD began 64 scans, and refined the lowest. Another learned potential climbed from 32 copies of the lowest tops. DFT tried 2 of the lowest paths, and a lower one may exist. Moves between sites and conformers are taken to be faster than the step. One calculator jumped between all these structures, which is the likely cause of any warning on its trajectory's energy.", "known_errors": ["Against 15 barriers of small molecules on Ru, Rh, Ir and NiAl, derived from measurements (three are those of functionals that match molecular beams, one of them RPBE), the mean absolute error was 0.41 eV (46% of the mean size) in rev-vdW-DF2, 0.50 (55%) in r²SCAN+rVV10, 0.35 (39%) in optB88-vdW and 0.16 (18%) in RPBE. On average rev-vdW-DF2 put the 7 from the gas 0.56 eV (77%) too low, the 5 splittings on the surface 0.29 eV (31%) too low and the 3 recombinations 0.28 eV (22%) too high. In rev-vdW-DF2, 29 differences between them of over 0.2 eV (0.87 on average) were 58% off, and 86% had the right sign. So rev-vdW-DF2 missed our pass mark (0.2 eV and 25%, with differences under 50% off and 85% right in sign). RPBE met it. Trends between faces are barely tested. No measured case had a halogen, a precursor or a large ligand, or was on Mo or a silicide.", "In all 26 whole reactions that were checked against tabulated enthalpies (of metal halides, carbonyls and RuO₄), all four methods put the way from the gaseous precursor to the film too far uphill, by a mean 1.6 to 1.9 eV a molecule (47% to 57% of the mean size). Their spread doesn't show this error, and how it's shared among the steps is unknown.", "A random 162 steps were searched again on PET-MAD alone, about three times as hard and from another seed. In rev-vdW-DF2 its top was over 0.1 eV lower (about 14% of a typical barrier) in 24, and that much higher in 11. Only 10 of the lower ones were converged saddles that lead to the products, and those were at most 0.5 eV lower.", "As a test of the program alone, VASP made r²SCAN+rVV10 single points on the same structures for 1099 steps of smaller fragments without spin. Its barriers differed from our DFT code's by a mean 0.004 eV (0.6% of their mean size), and by at most 0.03."], "outcome": "The top is a saddle that was converged on DFT's forces, with a negative curvature along its mode. DFT relaxations from its two sides gave the structures before and after it. Those could stop at 0.05 eV/Å, so either may be a shelf and no true minimum. It's the highest point of a path of several stages, not all of which DFT followed.", "reaction_energy_eV": {"rev-vdW-DF2": -2.1, "r²SCAN+rVV10": -2.28, "optB88-vdW": -2.13, "RPBE": -1.67, "range": "0.61 eV, 30% of their mean size (0.18 eV without RPBE)", "signs": "agree"}, "in_rev-vdW-DF2": {"apart": {"Rh(EtCp)(chd)*": "C to 1 Rh (×4)", "Rh(EtCp)*": "Rh to 3 Rh", "chd*": "C to 1 Rh (×4)"}, "along_the_path": {"before": {"eV_against_the_top_on_the_structures_mesh": -0.59, "parting_Rh1–C22_Å": 2.06, "bonded": "H to 1 Rh; C to 1 Rh (×5)"}, "top": {"eV_against_the_top_on_the_structures_mesh": 0.0, "parting_Rh1–C22_Å": 3.02, "bonded": "H to 1 Rh; C to 1 Rh (×6)"}, "after": {"eV_against_the_top_on_the_structures_mesh": -0.21, "parting_Rh1–C22_Å": 4.13, "bonded": "C to 1 Rh (×5)"}}, "at_the_top": {"bonds_to_the_slab_Å": {"H8–Rh(s)": [2.0], "C10–Rh(s)": [2.3], "C12–Rh(s)": [2.46], "C14–Rh(s)": [2.19], "C16–Rh(s)": [2.16], "C18–Rh(s)": [2.27], "C30–Rh(s)": [2.17]}, "own_bonds_Å": {"C2–C6": 1.52, "Rh1–C9": 2.11, "C6–C9": 1.5, "Rh1–C10": 2.08, "C9–C10": 1.47, "Rh1–C12": 2.17, "C10–C12": 1.46, "C12–C14": 1.46, "C9–C16": 1.48, "C14–C16": 1.5, "C18–C20": 1.46, "C20–C22": 1.36, "C22–C24": 1.51, "C24–C27": 1.54, "C18–C30": 1.43, "C27–C30": 1.52}, "bader_charge_e": -0.04, "bader_charges_e": {"Rh1": 0.2, "C2": 0.03, "C6": 0.04, "C9": -0.05, "C10": -0.17, "C12": -0.12, "C14": -0.1, "C16": -0.09, "C18": -0.1, "C20": -0.03, "C22": -0.06, "C24": 0.04, "C27": 0.05, "C30": -0.1}, "work_function_eV": {"clean": 5.42, "with_it": 3.99}, "d_band_centre_of_the_bonded_atoms_when_clean_eV": -1.77, "largest_move_of_a_slab_atom_Å": 0.35}}, "notes": ["Rh(EtCp)(chd)* is taken as it lands from the gas, with no full bond from its Rh to the slab. A form with one may be much lower, and may be the one in which it lands on another face.", "Whatever has over nine atoms other than H is in a wider cell than the rest. Each energy is taken against its own cell's clean slab.", "In RPBE the reactant lies above the free molecule at this structure, so that method's rates here mean little."], "run_times": ["a search for a fragment's poses with the learned potential PET-MAD (131 atoms): 1,600 s on 16 vCPUs (AMD EPYC).", "a search for a step's saddles with the learned potential PET-MAD (131 atoms): 7,270 s on 16 vCPUs (Intel Xeon).", "rev-vdW-DF2 search for a saddle and its ends in our DFT code, with the learned potential PET-MAD choosing the steps, 2 runs (131 atoms): 1,711 to 21,415 s each on 16 vCPUs (AMD EPYC).", "rev-vdW-DF2 relaxation of a slab in our DFT code (100 atoms): 59 s on 16 vCPUs (AMD EPYC).", "rev-vdW-DF2 single point on a slab in our DFT code, with a search for lower electronic states, 3 runs (100 to 131 atoms): 39 to 1,203 s each on 16 vCPUs (AMD EPYC).", "r²SCAN+rVV10 single point on a slab in our DFT code, with a search for lower electronic states, 2 runs (100 to 131 atoms): 298 to 1,444 s each on 16 vCPUs (AMD EPYC, Intel Xeon).", "optB88-vdW single point on a slab in our DFT code, with a search for lower electronic states, 2 runs (100 to 131 atoms): 86 to 181 s each on 16 vCPUs (AMD EPYC).", "RPBE single point on a slab in our DFT code, with a search for lower electronic states, 2 runs (100 to 131 atoms): 68 to 147 s each on 16 vCPUs (AMD EPYC).", "searches for saddles and their ends with a learned potential, and not DFT (131 atoms): 19 s on one shared H100.", "rev-vdW-DF2 relaxation of a held top in our DFT code, with the learned potential PET-MAD choosing the steps (131 atoms): 341 s on 16 vCPUs (AMD EPYC).", "rev-vdW-DF2 force constants of an adsorbate by finite differences in our DFT code, 6 runs (131 atoms): 1,121 to 4,877 s each on 16 vCPUs (AMD EPYC, Intel Xeon)."]}